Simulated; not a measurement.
{"formula": "BaDy2CuO5", "space_group": "Pnma", "property": "the electronic and static permittivities, Born charges and optical vibrations at Γ", "method": {"name": "the dielectric response, starting from the crystal as relaxed in BLYP", "program": "our DFT code", "run_in": "BLYP", "as_run": ["Our DFT code calculated the response to a field and the vibrations at Γ by perturbation theory in BLYP, for the relaxed crystal, in its magnetic order and averaged over that order's domains."], "by_quantity": ["birefringence: BLYP, of the electrons alone, at long wavelengths; in size", "refractive index: BLYP, of the electrons alone, at long wavelengths"], "in_general": "Perturbation theory gives the electronic permittivity and, except in most magnets, the Born charges. Where it can't take the ground state's functional, another stands in. Harmonic vibrations give the ions' part. Against measurements, r²SCAN's electronic permittivity was typically 5% off (HSE06's 2%), at worst 31% high or 66% low, and the top frequency 3%. Across 120 crystals, r²SCAN's static permittivity was typically 4% off below 20, and 21% above. Our DFT code gives the electrons' response and force constants. A repeat uses VASP. Our own scripts take slopes where runs give only forces or Berry phases, impose symmetry and sum rules, find the modes, and apply Gonze and Lee's formulas.", "caveats": ["In our tests r²SCAN's ε∞ was 7% above measurement in GaAs, but 29% in Cu₂O, whose band edge has d states.", "Our PAW files hold the 4f electrons of Dy in the core, as those of a trivalent ion, so its 4f moments and levels are left out unless a method treats that shell by name."]}, "notes": ["Our DFT code calculated the response to a field and the vibrations at Γ by perturbation theory in BLYP, for the relaxed crystal, in its magnetic order and averaged over that order's domains."], "caution": "Some of these results are doubtful; see the notes after them.", "structure": {"cell": {"a": 12.367, "b": 5.764, "c": 7.38}, "sites": [["Ba", "4c", 0.0949, 0.25, 0.0668], ["Dy", "4c", 0.2143, 0.25, 0.6103], ["Dy", "4c", 0.4269, 0.25, 0.895], ["Cu", "4c", 0.3384, 0.25, 0.2767], ["O", "4c", 0.4026, 0.25, 0.5859], ["O", "8d", 0.0699, 0.5056, 0.6565], ["O", "8d", 0.2289, 0.004, 0.3531]], "relaxed_in": "BLYP", "starting_structure": "a measured one from the Crystallography Open Database"}, "values": {"electronic_permittivity": 6.25, "static_permittivity": 24.5, "refractive_index": 2.499, "birefringence": 0.53, "lowest_optical_vibration_at_Γ_in_cm⁻¹": 52, "highest_vibration_at_Γ_without_the_longitudinal_shift_in_cm⁻¹": 555, "highest_vibration_at_Γ_with_the_longitudinal_shift_in_cm⁻¹": 557}, "notes_on_the_results": {"notes": ["Electronic permittivity ε∞, with the ions held: 6.79 along a, 7.26 along b and 4.69 along c, with a mean of 6.25. Well below the gap and above the vibrations, the mean gives a refractive index of 2.499, and the birefringence is 0.530. In BLYP, whose gaps are usually too narrow, the least direct gap is only 0.84 eV, so the index and the figures that follow from it may be too large. In our tests r²SCAN's ε∞ was 7% above measurement in GaAs, but 29% in Cu₂O, whose band edge has d states.", "Born charges in e, as means over directions, with their range over an element's sites: Ba +2.79, Dy +3.66 to +4.19, Cu +1.52, O −2.63 to −2.38.", "Static permittivity, with the ions free and the cell held: 22.7 along a, 25.9 along b and 25.0 along c, with a mean of 24.5. Of the 18.3 that the ions add to the mean, 2.51 comes from the vibration at 76 cm⁻¹ (kinetic energy 75% Ba and 14% Dy), 2.39 from that at 237 cm⁻¹ (53% O, 34% Dy and 12% Cu) and 2.28 from that at 173 cm⁻¹ (64% O, 20% Dy and 17% Cu). The lowest vibration that adds 0.1 or more is at 74 cm⁻¹ (46% Ba and 41% O), and adds 1.42. The polar vibrations' mean frequency, weighted by what each adds and taken over inverse squares, is 126 cm⁻¹.", "Optical vibrations at Γ, without the longitudinal shift, run from 52 to 555 cm⁻¹, and number 105. The lowest one's kinetic energy is 73% Ba and 21% Dy, and the highest one's 100% O. With the field that a long polar wave brings, the highest frequency in any direction is 557 cm⁻¹."], "on_the_method": {"caveats": ["In BLYP, whose gaps are usually too narrow, the least direct gap is only 0.84 eV, so the index and the figures that follow from it may be too large."]}}, "run_times": {"this_calculation": ["Our DFT code, BLYP DFPT Γ-point phonons, permittivity and Born charges with their ground state (72 atoms, 32 k-points, 144-point k-mesh for the field's response in a reduced basis, spin-polarised): 11 h on 32 vCPUs (AMD EPYC)."]}}